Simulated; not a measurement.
{"formula": "ZnMnIn4S8", "space_group": "Cm", "property": "effective masses", "method": {"name": "r²SCAN+rVV10 without spin–orbit coupling or phonons, as the bare bands' conductivity masses, averaged over each edge's carriers at 300 K", "program": "The DFT code and BoltzTraP2 26.3.1", "known_error": "We have no test on magnets, whose masses depend strongly on the functional."}, "notes": ["The layers lie in the bc plane.", "A carrier's mass is the harmonic mean over directions.", "The distance to the next band is the least at one k-point, among the states within 0.1 eV of the edge.", "Spin–orbit coupling on its heavy atoms can change the masses markedly.", "The moments are held in their order, which a real crystal may have lost at 300 K. Another order, even of nearly the same energy, can halve or double a heavy mass.", "Values are capped at 50 mₑ. A heavier mass is only rough, and the interpolation's noise can make it far too light.", "The remaining notes are on the crystal's structure and ground state.", "Without a U, the gap in r²SCAN+rVV10 of a compound with moments on an open d shell can be several times too narrow.", "r²SCAN+rVV10 can choose the wrong magnetic order, or give one to a crystal that really has none."], "caution": "Some of these results are doubtful; see the notes after them.", "structure": {"cell": {"a": 24.998, "b": 3.879, "c": 6.701, "beta": 95.28}, "sites": [["Zn", "2a", 0, 0, 0], ["Mn", "2a", 0.1474, 0, 0.3855], ["In", "2a", 0.3007, 0, 0.7715], ["In", "2a", 0.4986, 0, 0.5113], ["In", "2a", 0.6453, 0, 0.8917], ["In", "2a", 0.7997, 0, 0.2678], ["S", "2a", 0.0945, 0, 0.0434], ["S", "2a", 0.2037, 0, 0.7354], ["S", "2a", 0.344, 0, 0.4513], ["S", "2a", 0.4657, 0, 0.8435], ["S", "2a", 0.5982, 0, 0.5323], ["S", "2a", 0.7033, 0, 0.2445], ["S", "2a", 0.8449, 0, 0.9515], ["S", "2a", 0.9632, 0, 0.3121]], "relaxed_in": "r²SCAN+rVV10", "starting_structure": "a calculated one from the Materials Project"}, "values": {"electron_mass_mₑ": 0.22, "electron_masses_by_direction_mₑ": {"along b": 0.21, "at 5° from c": 0.22, "at 5° from the normal to the bc plane": 0.24}, "electron_mass_within_layers_mₑ": 0.22, "electron_density_of_states_mass_mₑ": 0.21, "effective_density_of_conduction_states_at_300_K_per_cm3": 2.5e+18, "distance_to_the_next_conduction_band_of_its_spin_eV": 0.75, "hole_mass_mₑ": 2.1, "hole_masses_by_direction_mₑ": {"along b": 0.77, "along c": 10, "normal to the bc plane": "over 50"}, "hole_mass_within_layers_mₑ": 1.4, "hole_density_of_states_mass_mₑ": 3.8, "effective_density_of_valence_states_at_300_K_per_cm3": 1.8e+20, "distance_to_the_next_valence_band_of_its_spin_eV": 0.1}, "ground_state": {"method": "r²SCAN+rVV10", "program": "dft", "energy_above_hull_meV_per_atom": 37, "magnetic_order": "antiferromagnetic"}, "notes_on_the_results": {"notes": ["Holes: 0.77 mₑ along b, 10.5 along c and 210 normal to the bc plane, with a harmonic mean of 2.14. Within the layers the mass runs from 0.77 mₑ along b to 10.5 along c, with a harmonic mean of 1.43. Their density-of-states mass, with all bands and valleys, is 3.78 mₑ. At the edge's own wavevector, the next band of its spin lies 0.26 eV lower. Among the states within 0.1 eV of the edge, that vertical distance falls to about 0.10 eV.", "The gap of these bands, 0.85 eV, is well under HSE06's, 1.65, so a light band's mass is probably too light.", "The magnetic cell is twice as large as the crystal's primitive cell. That folds the bands, so the next band can be the same one, brought from another wavevector."]}, "run_times": {"this_property": ["r²SCAN+rVV10 single point with band energies, 6 runs (28 atoms, 60 k-points, spin-polarised): from 1.8 min (bands at 46 k-points) to 5.9 min (bands at 320 k-points) on 16 vCPUs (AMD EPYC), summing to 24 min.", "BoltzTraP2, band interpolation and Boltzmann transport (28 atoms, 6 bands, 667 irreducible k-points): 22 s on 4 vCPUs (AMD EPYC).", "Together these used 6.3 vCPU-hours."]}}